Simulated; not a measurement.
{"formula": "BaPu2O4", "space_group": "Fd-3m", "property": "relaxed structure and formation energy", "method": {"name": "r²SCAN", "program": "dft", "known_error": "On compounds of Pa to Cm in our tests, with or without rVV10, it missed over 50 measured formation enthalpies by 0.07 to 0.08 eV per atom and 147 volumes by 2.2% on average."}, "notes": ["A learned potential took the relaxation's first steps, and DFT finished it. No distortion of lower symmetry was looked for, except any that an order of spins or orbitals brings, so the crystal may be unstable against one.", "The hull is built from a list of measured and predicted phases of these elements, in the same method. Most of those were relaxed by a learned potential and then loosely by DFT, which in a few left the potential's cell as it was.", "In our tests the cohesive energies of Th to Cm missed by up to 1 eV per atom.", "The density takes Pu's mass number as 244.", "The formation energy is relative to bcc Ba, distorted δ-Pu (not its usual form, antiferromagnetic in r²SCAN, unlike the real metal) and O₂ molecules.", "A partly filled 5f shell has several states in r²SCAN, and a calculation can end in one that is up to 0.1 eV per atom above the lowest, with another gap and another ranking of the magnetic orders.", "The moments on plutonium are the spins alone, without the orbital moment, which opposes the spin and is usually as large or larger. The real moments on plutonium, and their order, may be quite different, or they may vanish. With five 5f electrons plutonium's real moment is about 1 μB at most, and with six it is zero, so a larger spin here doesn't mean a larger real moment.", "Plutonium has no stable isotope, so this crystal is radioactive.", "r²SCAN can give a metal moments that are too large, or that the real one lacks, and can choose the wrong order."], "caution": "Some of these results are doubtful; see the notes after them.", "values": {"formation_energy_eV_per_atom": -3.254, "energy_above_hull_meV_per_atom": 0, "cohesive_energy_eV_per_atom": 6.09, "band_gap_eV": 0.0, "states_at_fermi_level_per_eV_per_atom": 0.04, "unenhanced_sommerfeld_coefficient_mJ_per_K2_per_mol_of_atoms": 0.09, "density_g_per_cm3": 8.5, "volume_Å3_per_atom": 19.24, "magnetic_order": "ferromagnetic", "kind_of_order_is_decided_in_this_method": true, "net_moment_μB_per_formula_unit": 10.0, "formation_energy_with_spin_orbit_eV_per_atom": -3.228, "band_gap_with_spin_orbit_eV": 0.0, "states_at_fermi_level_with_spin_orbit_per_eV_per_atom": null, "dimensions_of_bonding": 3, "is_polar": false, "nearest_neighbours_Å": {"Pu–O": 2.38, "Ba–O": 2.58}, "neighbours": {"Ba": "4 O at 2.58 Å [BaO₄ tetrahedron]", "Pu": "6 O at 2.38 Å [PuO₆ octahedron, angles 80 to 100°]", "O": "3 Pu at 2.38 Å and 1 Ba at 2.58 Å"}, "shortest_distances_of_other_pairs_Å": {"Pu–Pu": 3.62}, "lowest_mixture_of_other_formulas": [{"formula": "Ba2Pu2O5", "space_group": "Pbam", "share_of_atoms": 0.643, "formation_energy_eV_per_atom": -3.139, "structure_is_by_analogy": true}, {"formula": "Pu2O3", "space_group": "Ia-3", "share_of_atoms": 0.357, "formation_energy_eV_per_atom": -3.435, "structure_is_from": "the Materials Project"}], "energy_above_that_mixture_meV_per_atom": -10}, "structure": {"origin_choice": 2, "cell": {"a": 10.252}, "sites": [["Ba", "8a", 0.125, 0.125, 0.125], ["Pu", "16d", 0.5, 0.5, 0.5], ["O", "32e", 0.27, 0.27, 0.27]], "relaxed_in": "r²SCAN", "before_relaxation": {"source": "a calculated one from the Open Quantum Materials Database", "space_group": "Fd-3m", "origin_choice": 2, "cell": {"a": 10.323}, "sites": [["Ba", "8a", 0.125, 0.125, 0.125], ["Pu", "16d", 0.5, 0.5, 0.5], ["O", "32e", 0.2689, 0.2689, 0.2689]]}}, "notes_on_the_results": {"notes": ["The values with spin–orbit coupling rest on a further run, with no atom moved and the spins started along c. All the others leave it out. With Pa to Cm we haven't tested the coupling's effect on the formation energy against measurement, and it can differ much between functionals and between programs. The states vary steeply with energy near the Fermi level, so their average can be far from the density at that level itself.", "The states at the Fermi level are averaged over about 0.1 eV. Its bands overlap so little that this average may be what gives it most of them, so they and the Sommerfeld coefficient are only rough.", "Through its 4 O, Ba shares corners with 12 Pu. Through its 6 O, Pu shares edges with 6 Pu, and corners with 6 Ba.", "Another structure of this formula, one built by analogy with a form of BaCe₂O₄, in space group Pnma, lies 1 meV per atom below the crystal, which counts as a tie, and its volume is about 13% smaller.", "Any gap is under 0.05 eV, as the valence and conduction bands touch or nearly do. r²SCAN puts the filled 5f levels of plutonium too high and the empty ones too low, which can close a gap, and then makes its magnetic order unreliable. Such salts are usually insulators, so the real crystal may well have a gap.", "With spin–orbit coupling any gap is at most 0.02 eV."]}, "run_times": {"relaxation_and_ground_state": ["The learned potential PET-OMat, first guess at the structure, which DFT may not use (14 atoms): 11 s on 4 vCPUs (AMD EPYC).", "r²SCAN single point, 7 runs (spin-polarised): from 24 s (14 atoms, 4×4×4 k-mesh, light settings) to 2.9 min (28 atoms, 32 k-points, light settings) on 4 vCPUs, summing to 6.9 min.", "r²SCAN single point, 2 runs (spin-polarised): 39 s (14 atoms, 8×8×8 k-mesh) and 4.8 min (28 atoms, 256 k-points) on 16 vCPUs (Intel Xeon).", "r²SCAN relaxation (14 atoms, 6×6×6 k-mesh, spin-polarised, 6 steps): 69 s on 16 vCPUs (Intel Xeon).", "r²SCAN single point with band energies, 3 runs (14 atoms, 8×8×8 k-mesh, spin-polarised): from 50 s (bands at 8 k-points) to 69 s (bands at 47 k-points) on 16 vCPUs (Intel Xeon), summing to 2.9 min.", "r²SCAN single point with density of states (14 atoms, 4×4×4 k-mesh, 8×8×8 k-mesh for the density of states, spin-polarised): 19 s on 16 vCPUs (Intel Xeon).", "r²SCAN+SOC single point with density of states (14 atoms, 4×4×4 k-mesh, 8×8×8 k-mesh for the density of states): 4.1 min on 16 vCPUs (Intel Xeon).", "r²SCAN+SOC single point with band energies (14 atoms, 4×4×4 k-mesh, bands at 13 k-points): 2.3 min on 16 vCPUs (Intel Xeon).", "Together these used 4.8 vCPU-hours."]}}